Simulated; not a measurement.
{"formula": "CdPuCl6", "space_group": "C2/m", "property": "electric field gradients and quadrupole couplings", "method": {"name": "r²SCAN+rVV10", "program": "dft", "known_error": "In our tests on 74 crystals, none a known magnet or with a U, 83 quadrupole couplings lay typically 10% from the measured ones, but small ones can be far off, and in four salts with nearly degenerate d orbitals Fe's Mössbauer splittings were mostly 1.6 to 3 times too large."}, "notes": ["The gradients are for atoms at rest. Vzz is the tensor's principal value of largest size. A coupling is the size of eQVzz/h, for the isotope's tabulated quadrupole moment Q (Stone, IAEA, INDC(NDS)-0833, 2021). A site's number counts its element's sites in the structure's order.", "Spin–orbit coupling is left out, which can move the gradients at and beside Pu. In our tests it moved some heavy elements' by next to nothing, and Bi's in Bi₂Se₃ by over half.", "The gradients are those of the magnetic state, whose order, uneven filling of the orbitals or slight distortion can give a site a gradient or an asymmetry that the structure's symmetry forbids. Where it makes a site's atoms differ, the largest is given. An NQR line leaves out the hyperfine field of that order, which would split it.", "The remaining notes are on the crystal's structure and ground state.", "A partly filled 5f shell has several states in r²SCAN, and a calculation can end in one that is up to 0.1 eV per atom above the lowest, with another gap and another ranking of the magnetic orders.", "r²SCAN puts the filled 5f levels of plutonium too high and the empty ones too low, so the real gap may be much wider than r²SCAN's, as it was by 1.5 to 2 eV in our tests of three dioxides.", "r²SCAN+rVV10 can choose the wrong magnetic order, or give one to a crystal that really has none."], "caution": "Some of these results are doubtful; see the notes after them.", "values": {"sites": {"Cd": {"Vzz_1e21_V_per_m2": 4.99, "asymmetry": 0.47}, "Pu": {"Vzz_1e21_V_per_m2": null}, "Cl1": {"Vzz_1e21_V_per_m2": 9.82, "asymmetry": 0.31, "Vzz_axis": "along its bonds to Cd and Pu", "isotope": "35Cl", "quadrupole_coupling_size_MHz": 19.4, "highest_NQR_line_MHz": 9.86}, "Cl2": {"Vzz_1e21_V_per_m2": -7.91, "asymmetry": 0.14, "Vzz_axis": "at 90° to its shortest bond (to Cd)", "isotope": "35Cl", "quadrupole_coupling_size_MHz": 15.6, "highest_NQR_line_MHz": 7.84}}}, "structure": {"cell": {"a": 6.504, "b": 10.872, "c": 6.504, "beta": 107.42}, "sites": [["Cd", "2a", 0, 0, 0], ["Pu", "2d", 0, 0.5, 0.5], ["Cl", "4i", 0.2521, 0, 0.7441], ["Cl", "8j", 0.2499, 0.3373, 0.7527]], "relaxed_in": "r²SCAN+rVV10", "starting_structure": "a calculated one from the Alexandria database"}, "ground_state": {"method": "r²SCAN+rVV10", "program": "dft", "energy_above_hull_meV_per_atom": 47, "magnetic_order": "ferromagnetic", "kind_of_order_is_decided_in_this_method": false}, "notes_on_the_results": {"notes": ["In 10²¹ V/m², Vzz comes out as −22.4 (asymmetry 0.81) at Pu. That isn't given as a value, since the f shell may be partly filled, and this calculation can't be relied on for which of its orbitals are filled.", "By Löwdin's projections, Cl1's p orbital along the axis of Vzz holds 1.73 electrons, and the two across it 1.84 each on average; Cl2's p orbital along the axis of Vzz holds 1.87 electrons, and the two across it 1.77 each on average. These counts move charge from anions to cations, so they compare only between sites with like neighbours, and to about 0.03 electron. In our tests an imbalance of under 0.2 electron followed the gradient poorly.", "Where the asymmetry is near 1, Vzz's sign and axis say little.", "The remaining notes are on the crystal's structure and ground state.", "The ground state's moments on plutonium are the spins alone, without the orbital moments that spin–orbit coupling brings. The real moments on plutonium, and their order, may be quite different, or they may vanish.", "The magnetic order is undecided, since the lowest states are too close to rank with confidence."]}, "run_times": {"this_property": ["r²SCAN+rVV10 single point with electric field gradients (8 atoms, 192 k-points, spin-polarised): 34 s on 16 vCPUs (Intel Xeon).", "r²SCAN+rVV10 single point (8 atoms, 192 k-points, spin-polarised): 30 s on 16 vCPUs (AMD EPYC).", "Together these used 17 vCPU-minutes."]}}